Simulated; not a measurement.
{"series": "Single impacts of Ar on TiN(111), with a full layer of NH in the places of the next N, along the normal, aimed at a point 0.1 Å from the highest Ti atom", "what_changes": "the impact's energy", "about": "These values are gathered from the members' own records, and the series may have further members that aren't given here. A pair of members is compared in the methods that have both. The methods disagree on it if two put it in opposite orders, each by more than any stated margin, and it's otherwise too close to tell if one is within that margin. Signs are counted likewise. A percentage is null where the mean size is within the margin. Agreement between methods doesn't show that they're right.", "quantities": [{"quantity": "the share of its energy that the projectile takes away, in %", "methods_and_checks": ["Each value is from one trajectory of a neutral atom into a slab at rest, by Born–Oppenheimer dynamics in VASP in the functional that is named. It hasn't been checked against measurements. The periodic cells are small, which can change what leaves and the damage. Such cells were tested against much larger ones with Ar, on a learned potential. Where either cell lost an atom off its top, both lost as many in about 70%. The counts of broken bonds differed by 28% of their mean. Bonds are judged by distance."], "members": [{"member": "25 eV", "note": "In r²SCAN: The Ar is reflected, and keeps 3.46 eV (13.8% of its energy). Nothing else leaves within 544 fs. No bond is left broken or new. Its own record lists a doubt.", "r²SCAN": 13.8}, {"member": "50 eV", "note": "In r²SCAN: The Ar is reflected, and keeps 3.00 eV (6.0% of its energy). Nothing else leaves within 436 fs. No bond is left broken or new. Its own record lists a doubt.", "r²SCAN": 6.0}]}, {"quantity": "the projectile's greatest depth beneath the host's highest atom, in Å", "methods_and_checks": ["Each value is from one trajectory of a neutral atom into a slab at rest, by Born–Oppenheimer dynamics in VASP in the functional that is named. It hasn't been checked against measurements."], "members": [{"member": "25 eV", "note": "Its own record lists a doubt.", "r²SCAN": -0.38}, {"member": "50 eV", "note": "Its own record lists a doubt.", "r²SCAN": -0.08}]}, {"quantity": "the greatest kinetic energy of any of the slab's atoms, in eV", "methods_and_checks": ["Each value is from one trajectory of a neutral atom into a slab at rest, by Born–Oppenheimer dynamics in VASP in the functional that is named. It hasn't been checked against measurements."], "members": [{"member": "25 eV", "note": "Its own record lists a doubt.", "r²SCAN": 8.93}, {"member": "50 eV", "note": "Its own record lists a doubt.", "r²SCAN": 28.42}]}, {"quantity": "the potential energy at the step with the greatest force on the projectile, in eV", "methods_and_checks": ["Single points in VASP on structures from one r²SCAN trajectory for each member, counted from the slab at rest and the projectile far away. All the methods share those structures, and what an impact leaves is partly chance, so their agreement doesn't make a jump between members a trend. No such energy has been checked against a measurement."], "members": [{"member": "25 eV", "note": "Its own record lists a doubt.", "r²SCAN": 17.07, "r²SCAN+rVV10": 16.83, "PBEsol": 15.87, "RPBE": 17.88}, {"member": "50 eV", "note": "Its own record lists a doubt.", "r²SCAN": 31.73, "r²SCAN+rVV10": 31.5, "PBEsol": 30.11, "RPBE": 32.43}], "agreement": {"margin": 0.2, "all methods": {"on_each_member's_sign": {"agree": 2, "disagree": 0}, "on_each_pair's_order": {"agree": 1, "disagree": 0}}, "r²SCAN+rVV10 against r²SCAN": {"on_each_member's_sign": {"agree": 2, "disagree": 0}, "on_each_pair's_order": {"agree": 1, "disagree": 0}, "mean_difference": -0.235, "mean_absolute_difference_as_percent_of_the_mean_size": 1.0, "mean_absolute_difference_in_changes_between_members_as_percent_of_their_mean_size": 0.1}, "PBEsol against r²SCAN": {"on_each_member's_sign": {"agree": 2, "disagree": 0}, "on_each_pair's_order": {"agree": 1, "disagree": 0}, "mean_difference": -1.41, "mean_absolute_difference_as_percent_of_the_mean_size": 5.8, "mean_absolute_difference_in_changes_between_members_as_percent_of_their_mean_size": 2.9}, "RPBE against r²SCAN": {"on_each_member's_sign": {"agree": 2, "disagree": 0}, "on_each_pair's_order": {"agree": 1, "disagree": 0}, "mean_difference": 0.755, "mean_absolute_difference_as_percent_of_the_mean_size": 3.1, "mean_absolute_difference_in_changes_between_members_as_percent_of_their_mean_size": 0.8}}}]}